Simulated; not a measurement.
{"formula": "KAcSnO4", "space_group": "I4mm", "property": "band gap", "method": {"name": "HSE06, without phonons or spin–orbit coupling, but for the values that name the coupling", "program": "dft", "known_error": "In our tests on crystals other than halides to which it gave 4 to 6 eV, HSE06 missed 14 measured band gaps by 0.4 eV on average, nearly always too narrow, and 28 edges of absorption by as much, either way."}, "notes": ["HSE06's band edges were sought on its k-mesh, at points where the ground state's bands lie at or near their edges, and where its own levels pointed to a narrower gap. So a place that symmetry doesn't fix is usually taken from those bands, and is only rough.", "The change that spin–orbit coupling makes to the gap is from HSE06 made self-consistent with it.", "Coordinates of k are in the reciprocal axes of the conventional cell."], "structure": {"cell": {"a": 4.083, "c": 12.929}, "sites": [["K", "2a", 0, 0, 0], ["Ac", "2a", 0, 0, 0.2944], ["Sn", "2a", 0, 0, 0.6368], ["O", "2a", 0, 0, 0.481], ["O", "2a", 0, 0, 0.8015], ["O", "4b", 0, 0.5, 0.1583]], "relaxed_in": "r²SCAN", "starting_structure": "a calculated one from the Alexandria database"}, "values": {"band_gap_eV": 4.55, "gap_type": "indirect", "valence_top_at": "near k = (0.37, 0, 0)", "conduction_bottom_at": "Γ", "least_direct_gap_eV": 4.85, "least_direct_gap_at": "Γ", "band_gap_with_spin_orbit_eV": 4.47, "least_direct_gap_with_spin_orbit_eV": 4.73}, "ground_state": {"method": "r²SCAN", "program": "dft", "energy_above_hull_meV_per_atom": 1, "band_gap_eV": 3.64, "band_gap_with_spin_orbit_eV": 3.56, "magnetic_order": "none"}, "run_times": {"this_property": ["HSE06 single point with band energies, 2 runs (7 atoms): 10 s (32 k-points, bands at 1 k-point) and 26 s (75 k-points, bands at 6 k-points) on 16 vCPUs (Intel Xeon).", "HSE06+SOC single point with band energies (7 atoms, 32 k-points, bands at 1 k-point): 77 s on 16 vCPUs (AMD EPYC).", "Together these used 30 vCPU-minutes."]}}